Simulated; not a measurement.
{"formula": "Ra3CdNb2O9", "space_group": "P-3m1", "property": "electric field gradients and quadrupole couplings", "method": {"name": "r²SCAN", "program": "dft", "known_error": "In our tests on 74 crystals, 83 quadrupole couplings of various elements lay typically 10% from the measured ones, and within 25% four times in five, though small ones can be far off."}, "notes": ["The gradients are for atoms at rest. Vzz is the tensor's principal value of largest size. A coupling is the size of eQVzz/h, for the isotope's tabulated quadrupole moment Q (Stone, IAEA, INDC(NDS)-0833, 2021). A site's number counts its element's sites in the structure's order.", "We haven't compared a gradient at Ra1 and Ra2 with measurement, so the known error doesn't cover it.", "The values leave out spin–orbit coupling.", "The remaining notes are on the crystal's structure and ground state.", "Nearly all the compounds of Ra from which the hull is built are copies of like elements' compounds, so a missing competing phase is likelier than usual.", "In a wide-gap oxide of Ti, V, Nb, Ta, Mo or W, the gap in r²SCAN is typically 0 to 15% below the measured edge of absorption, by our tests."], "structure": {"cell": {"a": 5.96, "c": 7.345}, "sites": [["Ra", "1a", 0, 0, 0], ["Ra", "2d", "1/3", "2/3", 0.3334], ["Cd", "1b", 0, 0, 0.5], ["Nb", "2d", "1/3", "2/3", 0.8304], ["O", "3e", 0.5, 0, 0], ["O", "6i", 0.1781, 0.8219, 0.6866]], "relaxed_in": "r²SCAN", "starting_structure": "a guess, made by putting other elements into another crystal's structure, with its cell estimated from like compounds, by learned potentials and a fit to DFT's volumes"}, "values": {"sites": {"Ra1": {"Vzz_1e21_V_per_m2": 3.25, "asymmetry": 0.0}, "Ra2": {"Vzz_1e21_V_per_m2": 0.054, "asymmetry": 0.0}, "Cd": {"Vzz_1e21_V_per_m2": -1.88, "asymmetry": 0.0}, "Nb": {"Vzz_1e21_V_per_m2": 1.2, "asymmetry": 0.0, "Vzz_axis": "along c", "isotope": "93Nb", "quadrupole_coupling_size_MHz": 9.28, "highest_NQR_line_MHz": 1.55}, "O1": {"Vzz_1e21_V_per_m2": 2.24, "asymmetry": 0.14, "isotope": "17O", "quadrupole_coupling_size_MHz": 1.38, "highest_NQR_line_MHz": 0.413}, "O2": {"Vzz_1e21_V_per_m2": 2.02, "asymmetry": 0.04, "isotope": "17O", "quadrupole_coupling_size_MHz": 1.25, "highest_NQR_line_MHz": 0.375}}}, "ground_state": {"method": "r²SCAN", "program": "dft", "energy_above_hull_meV_per_atom": 0, "magnetic_order": "none"}, "notes_on_the_results": {"notes": ["By Löwdin's projections, Nb's d orbitals hold 3.08 electrons, and dxy + dx²−y² − (dxz + dyz)/2 − dz² is +0.01, with z along the axis of Vzz. These counts move charge from anions to cations, so they compare only between sites with like neighbours, and to about 0.03 electron. A positive imbalance makes Vzz more positive, but uneven p orbitals, which aren't counted, often outweigh it."]}, "run_times": {"this_property": ["r²SCAN single point with electric field gradients (15 atoms, 240 k-points): 32 s on 4 vCPUs (Intel Xeon).", "r²SCAN single point (15 atoms, 240 k-points): 42 s on 4 vCPUs (Intel Xeon).", "Together these used 4.9 vCPU-minutes."]}}